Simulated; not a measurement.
{"material": "amorphous SiO₂/largely crystalline HfO₂ with an oxide layer of 75% Na and 25% Ga", "family": "dipole layers between amorphous silica and largely crystalline hafnia", "design": {"dopant": "Ga", "codopant": "Na", "share": 75}, "added_cations_1e14_per_cm2": {"Ga": 1.81, "Na": 5.44}, "method": "Learned potentials made this structure. NEP89 quenched the two films, and PET-MAD relaxed them, and then, with every mass set to 25 u, melted the middle of the stack at 5000 K, held it at 3200 K for 4.5 ps, cooled it to 1400 K in 9 ps and then to 100 K, and relaxed it. r²SCAN at 500 eV (PAW, Γ point, dipole correction) then relaxed it for up to 12 steps, towards 0.12 eV/Å. Atoms tagged 0 stayed where the potentials put them, and those tagged 2 moved as one body. The undoped stacks' and crystalline oxides' values were calculated beforehand in the DFT code, with the same PAW files. A threshold shift is the vacuum step of a blank, which is the same stack with a layer of HfO₂, less this stack's.", "check_against_measurements": "This method missed its check: for six elements, differences between mean shifts were 0.32 V off, where 0.25 was allowed and predicting no change gives 0.44. That supports a large change's direction, and not its size. The other quantities are unchecked. No measured shift was compared for Ga. No measured shift was compared for Na.", "limits": "There is no silicon channel, gate metal or fixed charge, and the layer was put at the interface by hand. The potentials have no explicit long-range electrostatics. PET-MAD's energies favour large dipoles more than r²SCAN's do, so it probably exaggerates differences between layers. The slab's free faces can set its gap. The melt's height is fixed by an assumed volume for each oxide, which the added thickness mostly repeats.", "note": "This is one small glass. Its step scatters from glass to glass by 0.6 to 1.2 V, depending on the layer, so only the mean of many is a prediction. A state's shares are as the DFT code divides it among the atoms, and another division would give other shares.", "zero_of_the_shifts": "The blank only adds HfO₂ to HfO₂, which should shift nothing, yet its vacuum step lies 0.26 ± 0.05 V from that of the stack with no layer, for an unknown cause. So the zero of these shifts is unsure by about that much, and those from the blank were mostly more negative than the measured ones.", "threshold_shift_of_all_cells_V": {"mean": -1.174, "standard_error": 0.081, "cells": 125, "mean_from_the_stack_with_no_layer": -0.91}, "r2SCAN": {"vacuum_step_hafnia_less_silica_eV": 0.413, "slab_gap_eV": 3.766, "highest_filled_state_shares": {"Si": 0.0, "O": 0.95, "Hf": 0.05, "Na": 0.0, "Ga": 0.0}, "lowest_empty_state_shares": {"Si": 0.26, "O": 0.67, "Hf": 0.01, "Na": 0.03, "Ga": 0.02}, "threshold_shift_V": -1.661, "largest_force_left_eV_per_angstrom": 0.105, "dopants": {"Ga": {"effective_coordination_number": 3.89, "oxygen_bond_angstrom": 1.874, "share_of_its_oxygens_on_Si": 0.12, "share_of_its_oxygens_on_Hf": 0.88}, "Na": {"effective_coordination_number": 4.38, "oxygen_bond_angstrom": 2.384, "share_of_its_oxygens_on_Si": 0.36, "share_of_its_oxygens_on_Hf": 0.68}}, "Si_O_Si_bridges": 46, "oxygens_on_one_Si": 4, "O_O_bonds": 0}, "structure_from_the_learned_potentials": {"cell_angstrom": [10.5, 10.5, 28.0], "elements": "Si O O O O O O Si O Si O O Si O Si Si O O O O O O O Si O Si Si Si O Si O O Si O Si O O O Si Si O O O O O O Si Si O O O O O O Si Si O O O O O Si Si O O O O Si O Si O Si Hf O O Hf O O Hf Hf Hf O O Hf O O Hf O O O O O O Hf Hf O O Hf O O O O O O O O Hf O O Hf O O Hf Hf O O Hf O O O O O O Hf O Hf O O O Hf O O O Hf Hf Hf Hf O O O O O Hf Hf Na Na O Ga O Ga Na O O Na Na O Na O", "tags": "11101010101011101001100101010110001111101001011000011100110100110100000121111222111222112121221211121112111222122122121122212111121221212121222211111111111111", "positions_angstrom": [[8.232, 3.434, 11.676], [2.604, 0.1, 11.013], [1.289, 5.786, 13.384], [4.388, 4.452, 6.087], [2.93, 8.274, 11.72], [7.135, 4.186, 6.02], [2.165, 9.189, 17.149], [8.097, 5.47, 6.396], [6.98, 2.481, 12.149], [2.338, 1.19, 5.832], [6.286, 1.322, 9.852], [5.652, 2.505, 7.464], [5.742, 7.404, 9.62], [7.062, 6.479, 9.925], [0.726, 5.808, 11.846], [0.326, 8.301, 8.456], [6.008, 8.776, 10.408], [5.387, 7.601, 8.065], [7.51, 8.94, 6.998], [6.341, 0.018, 12.257], [1.967, 6.114, 10.839], [2.685, 3.723, 7.799], [7.8, 0.941, 7.589], [0.478, 2.883, 10.952], [9.202, 10.196, 5.443], [6.022, 1.378, 11.455], [0.176, 9.542, 5.774], [2.831, 5.863, 14.074], [9.549, 5.746, 5.695], [3.076, 1.616, 11.147], [10.022, 6.86, 11.747], [5.148, 8.707, 5.803], [6.307, 1.23, 8.236], [0.181, 9.492, 7.388], [1.867, 9.202, 10.88], [3.801, 5.973, 12.722], [9.597, 8.24, 9.515], [4.515, 6.592, 10.304], [7.373, 5.1, 9.12], [5.132, 10.328, 6.059], [8.251, 4.644, 12.729], [1.743, 5.409, 5.859], [5.978, 4.854, 8.301], [0.207, 4.44, 11.227], [0.517, 6.892, 7.666], [3.417, 2.082, 9.631], [3.346, 6.741, 11.37], [0.481, 6.482, 6.092], [0.49, 7.967, 5.306], [2.345, 2.781, 5.374], [3.814, 0.568, 5.514], [6.0, 7.995, 12.994], [1.662, 8.654, 9.368], [9.509, 2.375, 11.478], [2.765, 4.144, 6.229], [6.256, 7.944, 6.734], [7.817, 3.982, 10.184], [8.275, 8.834, 11.768], [8.501, 5.274, 7.971], [4.492, 1.769, 11.892], [6.557, 0.323, 5.396], [7.849, 10.387, 6.327], [6.652, 8.947, 11.922], [0.397, 9.279, 11.564], [1.267, 0.123, 5.202], [0.866, 2.518, 9.416], [5.297, 0.058, 7.685], [2.272, 2.344, 8.545], [1.971, 1.234, 7.415], [5.749, 4.013, 6.91], [7.004, 6.656, 6.116], [9.639, 8.312, 11.146], [10.102, 2.055, 22.363], [4.758, 9.016, 16.626], [9.824, 5.283, 17.482], [0.92, 5.658, 18.644], [3.022, 7.195, 14.939], [3.704, 3.804, 22.79], [2.262, 7.302, 21.268], [4.853, 5.552, 22.356], [4.657, 3.947, 15.924], [4.641, 1.898, 15.735], [7.27, 7.324, 19.025], [10.1, 5.554, 22.371], [6.102, 5.553, 20.771], [6.144, 0.302, 22.737], [1.041, 1.881, 18.669], [1.723, 3.796, 19.113], [8.952, 7.305, 22.798], [6.154, 4.409, 14.733], [8.956, 0.311, 22.798], [2.05, 0.217, 19.251], [8.953, 3.803, 22.793], [4.851, 9.049, 22.361], [0.817, 8.951, 18.687], [0.852, 9.047, 20.786], [7.285, 1.951, 17.056], [8.48, 3.782, 17.332], [1.933, 5.966, 17.007], [0.895, 3.806, 22.736], [10.097, 0.051, 18.649], [4.721, 5.873, 16.78], [10.315, 8.368, 16.617], [3.38, 9.051, 20.974], [10.05, 7.338, 18.901], [9.893, 0.412, 15.748], [3.362, 7.386, 17.145], [8.631, 2.055, 20.974], [0.896, 0.304, 22.736], [7.517, 7.304, 21.264], [8.813, 3.59, 15.369], [3.704, 7.302, 22.788], [10.103, 9.053, 22.373], [5.855, 5.657, 18.567], [8.63, 9.056, 20.987], [3.376, 5.552, 20.972], [8.678, 0.407, 17.348], [0.859, 2.053, 20.78], [4.768, 7.442, 18.72], [7.277, 0.307, 19.118], [0.85, 5.557, 20.784], [3.383, 2.051, 20.979], [6.145, 3.809, 22.736], [6.013, 2.032, 18.671], [3.705, 0.3, 22.792], [5.95, 9.127, 18.457], [1.811, 2.421, 11.809], [5.003, 3.684, 18.008], [2.306, 10.377, 14.9], [7.518, 0.305, 21.27], [2.157, 7.33, 19.124], [8.629, 5.555, 20.983], [6.144, 7.299, 22.732], [8.665, 7.195, 17.362], [7.515, 3.805, 21.264], [3.534, 0.413, 16.547], [4.851, 2.052, 22.368], [7.588, 9.091, 17.126], [6.105, 2.059, 20.786], [7.298, 5.536, 17.231], [0.894, 7.304, 22.746], [6.105, 9.048, 20.779], [2.266, 3.802, 21.263], [2.267, 0.301, 21.265], [3.823, 9.02, 13.765], [0.275, 6.313, 15.42], [7.32, 3.75, 19.147], [7.957, 5.004, 14.585], [8.455, 6.638, 15.249], [0.805, 9.702, 15.734], [6.933, 2.074, 14.652], [2.107, 1.732, 17.013], [9.78, 2.385, 17.855], [6.088, 5.708, 12.48], [0.69, 2.272, 15.225], [4.801, 0.457, 18.312], [6.261, 7.658, 15.241], [3.093, 4.452, 14.784]]}, "structure_after_r2SCAN": {"cell_angstrom": [10.5, 10.5, 28.0], "elements": "Si O O O O O O Si O Si O O Si O Si Si O O O O O O O Si O Si Si Si O Si O O Si O Si O O O Si Si O O O O O O Si Si O O O O O O Si Si O O O O O Si Si O O O O Si O Si O Si Hf O O Hf O O Hf Hf Hf O O Hf O O Hf O O O O O O Hf Hf O O Hf O O O O O O O O Hf O O Hf O O Hf Hf O O Hf O O O O O O Hf O Hf O O O Hf O O O Hf Hf Hf Hf O O O O O Hf Hf Na Na O Ga O Ga Na O O Na Na O Na O", "tags": "11101010101011101001100101010110001111101001011000011100110100110100000121111222111222112121221211121112111222122122121122212111121221212121222211111111111111", "positions_angstrom": [[8.239, 3.327, 11.606], [2.649, 0.03, 11.006], [1.341, 5.517, 13.237], [4.388, 4.452, 6.087], [2.948, 8.144, 11.666], [7.135, 4.186, 6.02], [2.319, 8.722, 16.95], [8.097, 5.47, 6.396], [7.003, 2.381, 12.099], [2.338, 1.19, 5.832], [6.274, 1.264, 9.842], [5.652, 2.505, 7.464], [5.748, 7.356, 9.609], [7.066, 6.433, 9.934], [0.717, 5.696, 11.743], [0.326, 8.301, 8.456], [6.028, 8.732, 10.378], [5.387, 7.601, 8.065], [7.51, 8.94, 6.998], [6.333, -0.064, 12.244], [1.928, 6.032, 10.705], [2.685, 3.723, 7.799], [7.8, 0.941, 7.589], [0.458, 2.802, 10.901], [9.202, 10.196, 5.443], [6.012, 1.3, 11.448], [0.176, 9.542, 5.774], [2.903, 5.504, 13.894], [9.549, 5.746, 5.695], [3.076, 1.558, 11.141], [10.049, 6.794, 11.72], [5.148, 8.707, 5.803], [6.307, 1.23, 8.236], [0.181, 9.492, 7.388], [1.904, 9.135, 10.884], [3.822, 5.744, 12.521], [9.606, 8.228, 9.516], [4.485, 6.537, 10.178], [7.378, 5.064, 9.122], [5.132, 10.328, 6.059], [8.29, 4.533, 12.644], [1.743, 5.409, 5.859], [5.978, 4.854, 8.301], [0.149, 4.361, 11.099], [0.517, 6.892, 7.666], [3.408, 2.048, 9.625], [3.323, 6.612, 11.252], [0.481, 6.482, 6.092], [0.49, 7.967, 5.306], [2.345, 2.781, 5.374], [3.814, 0.568, 5.514], [6.066, 7.863, 12.914], [1.669, 8.647, 9.349], [9.503, 2.26, 11.394], [2.765, 4.144, 6.229], [6.256, 7.944, 6.734], [7.805, 3.886, 10.117], [8.311, 8.807, 11.757], [8.501, 5.274, 7.971], [4.495, 1.725, 11.872], [6.557, 0.323, 5.396], [7.849, 10.387, 6.327], [6.685, 8.878, 11.883], [0.44, 9.21, 11.577], [1.267, 0.123, 5.202], [0.853, 2.469, 9.364], [5.297, 0.058, 7.685], [2.272, 2.344, 8.545], [1.971, 1.234, 7.415], [5.749, 4.013, 6.91], [7.004, 6.656, 6.116], [9.674, 8.262, 11.153], [10.262, 1.55, 22.155], [4.911, 8.551, 16.42], [9.968, 4.791, 17.302], [1.086, 5.159, 18.436], [3.115, 6.795, 14.8], [3.864, 3.299, 22.582], [2.421, 6.798, 21.06], [5.012, 5.047, 22.148], [4.714, 3.497, 15.728], [4.776, 1.44, 15.529], [7.425, 6.821, 18.83], [10.26, 5.05, 22.164], [6.262, 5.048, 20.563], [6.304, -0.203, 22.529], [1.19, 1.389, 18.472], [1.878, 3.299, 18.906], [9.112, 6.801, 22.59], [6.225, 3.995, 14.587], [9.115, -0.194, 22.59], [2.22, -0.272, 19.026], [9.113, 3.298, 22.585], [5.01, 8.545, 22.154], [0.973, 8.47, 18.489], [1.011, 8.543, 20.578], [7.452, 1.449, 16.849], [8.624, 3.287, 17.148], [2.08, 5.474, 16.793], [1.055, 3.301, 22.528], [10.261, -0.411, 18.458], [4.828, 5.374, 16.619], [10.466, 7.936, 16.488], [3.539, 8.546, 20.766], [10.216, 6.842, 18.734], [10.004, -0.09, 15.508], [3.512, 6.921, 16.968], [8.791, 1.551, 20.766], [1.055, -0.2, 22.528], [7.677, 6.8, 21.057], [8.893, 3.176, 15.16], [3.863, 6.798, 22.581], [10.262, 8.549, 22.165], [5.998, 5.168, 18.362], [8.79, 8.552, 20.779], [3.536, 5.048, 20.765], [8.844, -0.082, 17.152], [1.018, 1.549, 20.573], [4.937, 6.97, 18.524], [7.435, -0.18, 18.912], [1.01, 5.052, 20.576], [3.542, 1.547, 20.772], [6.304, 3.304, 22.529], [6.175, 1.543, 18.471], [3.864, -0.204, 22.585], [6.096, 8.657, 18.269], [1.791, 2.358, 11.763], [5.167, 3.189, 17.796], [2.455, 9.922, 14.717], [7.678, -0.199, 21.062], [2.321, 6.843, 18.901], [8.789, 5.051, 20.775], [6.303, 6.794, 22.524], [8.818, 6.709, 17.235], [7.675, 3.301, 21.056], [3.668, -0.024, 16.365], [5.01, 1.548, 22.161], [7.737, 8.613, 16.946], [6.264, 1.554, 20.578], [7.443, 5.038, 17.022], [1.054, 6.8, 22.538], [6.265, 8.544, 20.571], [2.426, 3.298, 21.056], [2.427, -0.203, 21.058], [3.981, 8.591, 13.739], [0.388, 5.928, 15.281], [7.494, 3.234, 18.936], [8.007, 4.649, 14.533], [8.588, 6.274, 15.122], [0.961, 9.261, 15.563], [7.038, 1.664, 14.526], [2.235, 1.283, 16.797], [9.974, 1.896, 17.55], [6.114, 5.556, 12.565], [0.586, 1.918, 15.18], [4.955, -0.02, 18.107], [6.663, 7.667, 15.08], [3.211, 4.059, 14.493]]}, "run_times": ["melt and quench of 2 cells with the learned potential PET-MAD, 64 runs (158 atoms): 2,685 to 6,241 s each on 4 vCPUs (AMD EPYC, Intel Xeon).", "r²SCAN relaxation, 125 runs (158 atoms): 138 to 780 s each on 16 vCPUs (AMD EPYC, Intel Xeon).", "HSE06 single point, 4 runs (158 atoms): 514 to 1,085 s each on 16 vCPUs (AMD EPYC, Intel Xeon)."]}